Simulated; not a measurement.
{"formula": "TiFeRhAl", "space_group": "F-43m", "property": "self-trapping of a carrier as a small polaron", "of": {"carrier": "electron"}, "method": {"name": "r²SCAN supercell at one k-point, searched from several distortions in PBEsol, with the carrier's self-interaction avoided by taking its energy from an orbital of the distorted, neutral cell and its forces from a run with a twentieth of it, and corrected for the cell's size", "program": "VASP 6.6.1, with our DFT code for the permittivities, and pydefect 0.10.1 for the correction", "known_error": "In 34 cases in oxides and halides, of which only three were free holes, it agreed with measurement on whether a carrier traps itself."}, "notes": ["The remaining notes are on the crystal's structure and ground state.", "In an intermetallic compound, boride, carbide or silicide of a transition metal, the gap in r²SCAN can be too wide as well as too narrow."], "caution": "Some of these results are doubtful; see the notes after them.", "values": {"trapping_energy_eV": null}, "structure": {"cell": {"a": 5.924}, "sites": [["Ti", "4a", 0, 0, 0], ["Fe", "4c", 0.25, 0.25, 0.25], ["Rh", "4d", 0.75, 0.75, 0.75], ["Al", "4b", 0.5, 0.5, 0.5]], "relaxed_in": "r²SCAN", "starting_structure": "a calculated one from the Open Quantum Materials Database"}, "ground_state": {"method": "r²SCAN", "program": "our DFT code", "energy_above_hull_meV_per_atom": 0, "magnetic_order": "none"}, "notes_on_the_results": {"notes": ["The supercell has 64 atoms, and its images lie 10.3 Å apart. In that cell, at one mean-value k-point, away from Γ, VASP relaxed two starting distortions with PBEsol. In r²SCAN, at that k-point, the undistorted cell's lowest empty orbital is 72% on Fe and 26% on Rh, counting only what lies within spheres about the atoms, which would miss much of it if it is s-like. The electron's level is the energy of the lowest empty orbital of the distorted, neutral cell.", "Self-trapping energy: not settled, since from one starting structure its level reached the other band edge, which a semilocal gap puts too near, and the method can't follow it there."]}, "run_times": {"this_property": ["Our DFT code, r²SCAN single point (4 atoms, 6×6×6 k-mesh): 3 s on 4 vCPUs (AMD EPYC).", "Our DFT code, r²SCAN DFPT Γ-point phonons, permittivity and Born charges with their ground state (4 atoms, 9×9×9 k-mesh, 14×14×14 k-mesh for the density and further k-points of its own for the field's response): 73 s on 4 vCPUs (AMD EPYC)."]}}